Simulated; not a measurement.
{"formula": "Cs3CeTh2Se6", "space_group": "C2/m", "property": "band gap", "method": {"name": "HSE06, without phonons or spin–orbit coupling", "program": "dft", "known_error": "In our tests HSE06 left no gap in two magnets that are measured to have one of about 1 eV or more."}, "notes": ["The calculation keeps the crystal's symmetry, so it could miss a gap that needs orbitals or charges to order, or atoms to pair.", "The remaining notes are on the crystal's structure and ground state.", "r²SCAN leaves the 4f electron of trivalent Ce at the Fermi level, which can make an insulator a metal. A partly filled 4f shell has several states in r²SCAN, and a calculation can end in one that is up to 0.1 eV per atom above the lowest.", "r²SCAN+rVV10 can give a metal moments that are too large, or that the real one lacks, and can choose the wrong order."], "caution": "The crystal's structure or ground state is in some doubt; see the notes after the results.", "structure": {"cell": {"a": 7.467, "b": 12.934, "c": 8.759, "beta": 106.52}, "sites": [["Cs", "2a", 0, 0, 0], ["Cs", "4g", 0, 0.3354, 0], ["Ce", "2d", 0, 0.5, 0.5], ["Th", "4h", 0, 0.167, 0.5], ["Se", "4i", 0.2245, 0, 0.695], ["Se", "8j", 0.2357, 0.3299, 0.6963]], "relaxed_in": "r²SCAN+rVV10", "starting_structure": "a calculated one from the Alexandria database"}, "values": {"band_gap_eV": 0.0}, "ground_state": {"method": "r²SCAN+rVV10", "program": "dft", "energy_above_hull_meV_per_atom": 22, "band_gap_eV": 0.0, "band_gap_with_spin_orbit_eV": 0.0, "magnetic_order": "ferromagnetic", "kind_of_order_is_decided_in_this_method": false}, "notes_on_the_results": {"notes": ["Neither spin has a gap at the Fermi level in HSE06.", "The remaining notes are on the crystal's structure and ground state.", "The magnetic order is undecided, since the lowest states are too close to rank with confidence.", "The magnetic order is in doubt, since the runs that ranked the orders may have filled the orbitals differently."]}, "run_times": {"this_property": ["HSE06 single point with band energies, with its SCF unconverged (12 atoms, 45 k-points, bands at 8 k-points, spin-polarised): 91 s on 32 vCPUs (Intel Xeon).", "HSE06 single point with band energies, 2 runs (12 atoms, 45 k-points, bands at 8 k-points, spin-polarised): 9.6 to 15 min each on 32 vCPUs (Intel Xeon).", "PBEsol+U single point, 2 runs (12 atoms, 8 k-points, spin-polarised): 20 to 99 s each on 4 vCPUs (Intel Xeon).", "PBEsol+U search for the lowest filling of the orbitals (12 atoms, 8 k-points, spin-polarised, light settings): 2.0 min on 4 vCPUs (Intel Xeon).", "Together these used 14 vCPU-hours."]}}